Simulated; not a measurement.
{"formula": "Ca2Fe3Al9", "space_group": "C2/c", "property": "plasma frequency and Fermi velocity", "method": {"name": "r²SCAN", "program": "The DFT code and BoltzTraP2 26.3.1", "known_error": "In our tests on 28 metals, its plasma frequencies missed the measured ones by 13% in the median and were mostly too high, most of all in the magnets Fe and FeSn, at 1.7 and 2.6 times the measured."}, "notes": ["BoltzTraP2 interpolated the bands from 950 irreducible k-points. The sums over the Fermi surface are at 300 K, without spin–orbit coupling. The plasma frequency is Drude's, unscreened. All electrons are taken to have one mean free path λ, which isn't calculated. Correlations that make electrons heavier are left out.", "These are the figures of the magnetic order that is given, and can change much with that order.", "The remaining notes are on the crystal's structure and ground state.", "r²SCAN puts the magnetic metals Cr, Fe and Co too low in energy beside many of their compounds, so one that has been made can seem unstable, most of all where that element is among its competing phases.", "r²SCAN can give a metal moments that are too large, or that the real one lacks, and can choose the wrong order."], "values": {"plasma_frequency_eV": 2.18, "rms_fermi_velocity_1e5_m_per_s": 2.56, "resistivity_times_mean_free_path_1e-16_ohm_m2": 28.9, "lowest_plasma_frequency_eV": 1.57, "highest_plasma_frequency_eV": 2.52, "resistivity_times_mean_free_path_along_best_axis_1e-16_ohm_m2": 22.7, "resistivity_times_mean_free_path_along_worst_axis_1e-16_ohm_m2": 47.6, "spin_polarisation_of_current_percent": 35}, "structure": {"cell": {"a": 13.032, "b": 7.461, "c": 10.588, "beta": 114.17}, "sites": [["Ca", "8f", 0.1693, 0.082, 0.2496], ["Fe", "4c", 0.25, 0.25, 0], ["Fe", "8f", 0.0854, 0.2427, 0.5018], ["Al", "4e", 0, 0.3683, 0.25], ["Al", "8f", 0.0622, 0.0893, 0.933], ["Al", "8f", 0.0969, 0.4176, 0.0482], ["Al", "8f", 0.1043, 0.3148, 0.7494], ["Al", "8f", 0.2241, 0.4205, 0.4354]], "relaxed_in": "r²SCAN", "starting_structure": "a calculated one from the Alexandria database"}, "ground_state": {"method": "r²SCAN", "program": "dft", "energy_above_hull_meV_per_atom": 97, "magnetic_order": "ferrimagnetic"}, "notes_on_the_results": {"notes": ["The plasma frequency is 2.52 eV along b, 2.32 at 4° from a and 1.57 at 4° from the normal to the ab plane, with a root mean square of 2.18.", "The resistivity times λ is 22.7 × 10⁻¹⁶ Ω m² along b, 25.9 at 5° from a and 47.6 at 5° from the normal to the ab plane, with a harmonic mean of 28.9.", "The mean plasma frequency is 1.79 eV for the majority spin and 1.24 eV for the minority spin, which add in squares. In these sums the two spins have 0.24 and 0.23 states per eV and atom, with root-mean-square velocities of 2.95 and 2.08 × 10⁵ m/s. With one relaxation time, the current's spin polarisation is 35%, in favour of the majority spin."]}, "run_times": {"this_property": ["r²SCAN single point with band energies, 9 runs (28 atoms, 192 k-points, spin-polarised): from 49 s (bands at 134 k-points) to 4.4 min (bands at 320 k-points) on 16 vCPUs, summing to 22 min.", "BoltzTraP2, band interpolation and Boltzmann transport, 4 runs (28 atoms, 25 bands): from 4 s (60 irreducible k-points) to 9 s (950 irreducible k-points) on 4 vCPUs (AMD EPYC), summing to 22 s.", "Together these used 6.0 vCPU-hours."]}}